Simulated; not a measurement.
{"formula": "NbV2MoTe8", "space_group": "Pmm2", "property": "relaxed structure and formation energy", "method": {"name": "r²SCAN+rVV10", "program": "dft", "known_error": "On layered crystals in our tests, it missed measured formation enthalpies by 0.08 eV per atom and volumes by 1.9% on average. Its competing phases and elements may have used any of our builds. Put on one zero, their energies agreed within 0.13 meV per atom in nine of ten, but about one magnetic run in fifty ended in another state."}, "notes": ["A learned potential took the relaxation's first steps, and DFT finished it. No distortion of lower symmetry was looked for, except any that an order of spins or orbitals brings, so the crystal may be unstable against one.", "The values with spin–orbit coupling rest on a further run, with no atom moved and the spins started along c. All the others leave it out.", "The hull is built from a list of measured and predicted phases of these elements, in the same method. Most of those were relaxed by a learned potential and then loosely by DFT, which in a few left the potential's cell as it was.", "In our tests the cohesive energies of 22 transition metals missed by 0.4 eV per atom on average, and a compound carries its elements' errors in proportion.", "The states at the Fermi level are averaged over about 0.1 eV.", "A label such as V1 counts that element's sites, in the structure's order.", "The formation energy is relative to bcc Nb, bcc V, bcc Mo and trigonal Te.", "Our list of phases has no other structure of this formula, so none was compared.", "r²SCAN+rVV10 can give a metal moments that are too large, or that the real one lacks, and can choose the wrong order."], "caution": "Some of these results are doubtful; see the notes after them.", "values": {"formation_energy_eV_per_atom": -0.411, "energy_above_hull_meV_per_atom": 76, "cohesive_energy_eV_per_atom": 3.97, "band_gap_eV": 0.0, "states_at_fermi_level_per_eV_per_atom": 0.29, "unenhanced_sommerfeld_coefficient_mJ_per_K2_per_mol_of_atoms": 0.69, "density_g_per_cm3": 6.92, "volume_Å3_per_atom": 26.22, "magnetic_order": "ferrimagnetic", "kind_of_order_is_decided_in_this_method": false, "net_moment_μB_per_formula_unit": 1.25, "formation_energy_with_spin_orbit_eV_per_atom": -0.406, "band_gap_with_spin_orbit_eV": 0.0, "states_at_fermi_level_with_spin_orbit_per_eV_per_atom": 0.3, "dimensions_of_bonding": 2, "is_polar": true, "nearest_neighbours_Å": {"V–Te": 2.71, "Mo–Te": 2.73, "Nb–Te": 2.78}, "neighbours": {"Nb": "6 Te (4 at 2.78 and 2 at 2.80 Å) [NbTe₆ trigonal prism]", "V1 and V2": "6 Te at 2.71 Å [VTe₆ trigonal prism]", "Mo": "6 Te (2 at 2.73 and 4 at 2.74 Å) [MoTe₆ trigonal prism]", "Te1": "2 Mo at 2.74 Å and 1 Nb at 2.80 Å", "Te2 and Te4": "3 V at 2.71 Å", "Te3": "1 Mo at 2.73 Å and 2 Nb at 2.78 Å"}, "shortest_distances_of_other_pairs_Å": {"Nb–Mo": 3.5, "V–V": 3.62, "Nb–Nb": 3.62, "Mo–Mo": 3.62}, "lowest_mixture_of_other_formulas": [{"formula": "VTe2", "space_group": "Pa-3", "share_of_atoms": 0.5, "formation_energy_eV_per_atom": -0.547, "structure_is_by_analogy": true}, {"formula": "MoTe2", "space_group": "P6_3/mmc", "share_of_atoms": 0.25, "formation_energy_eV_per_atom": -0.306, "structure_is_from": "the Materials Project"}, {"formula": "NbTe2", "space_group": "C2/m", "share_of_atoms": 0.25, "formation_energy_eV_per_atom": -0.547, "structure_is_from": "the Materials Project"}], "energy_above_that_mixture_meV_per_atom": 76}, "structure": {"cell": {"a": 3.62, "b": 13.868, "c": 6.266}, "sites": [["Nb", "1a", 0, 0, 0], ["V", "1b", 0, 0.5, 0.3436], ["V", "1d", 0.5, 0.5, 0.8437], ["Mo", "1c", 0.5, 0, 0.5213], ["Te", "2g", 0, 0.1265, 0.3486], ["Te", "2g", 0, 0.3756, 0.0105], ["Te", "2h", 0.5, 0.1339, 0.8407], ["Te", "2h", 0.5, 0.3756, 0.51]], "relaxed_in": "r²SCAN+rVV10", "before_relaxation": {"source": "a calculated one, made by putting other elements into a structure from the Materials Project or the Crystallography Open Database and relaxing it with the learned potential PET-OMat", "space_group": "Pmm2", "cell": {"a": 3.6, "b": 14.261, "c": 6.243}, "sites": [["Nb", "1a", 0, 0, 0], ["V", "1b", 0, 0.5, 0.3378], ["V", "1d", 0.5, 0.5, 0.8376], ["Mo", "1c", 0.5, 0, 0.5084], ["Te", "2g", 0, 0.1265, 0.3417], ["Te", "2g", 0, 0.3776, 0.0045], ["Te", "2h", 0.5, 0.1313, 0.8328], ["Te", "2h", 0.5, 0.3777, 0.5043]]}}, "notes_on_the_results": {"notes": ["Through its 6 Te, Nb shares edges with 2 Nb and 4 Mo. Through its 6 Te, each V shares edges with 6 V. Through its 6 Te, Mo shares edges with 4 Nb and 2 Mo.", "The strongest bonds, judged by their lengths, form layers, and the shortest contact between those is Te–Te at 3.94 Å.", "The magnetic order is undecided, since the lowest states are too close to rank with confidence."]}, "run_times": {"relaxation_and_ground_state": ["r²SCAN+rVV10 single point, 2 runs (12 atoms): 21 s (160 k-points, light settings) and 29 s (30 k-points, spin-polarised) on 4 vCPUs (AMD EPYC).", "r²SCAN+rVV10 single point, 15 runs (spin-polarised, light settings): from 20 s (12 atoms, 160 k-points) to 2.6 min (24 atoms, 96 k-points) on 16 vCPUs (AMD EPYC), summing to 16 min.", "r²SCAN+rVV10 relaxation, 5 runs (spin-polarised): from 56 s (12 atoms, 280 k-points, 5 steps) to 2.6 min (24 atoms, 140 k-points, 4 steps) on 16 vCPUs, summing to 7.3 min.", "r²SCAN+rVV10 single point with band energies (12 atoms, 280 k-points, bands at 149 k-points, spin-polarised): 75 s on 16 vCPUs (AMD EPYC).", "r²SCAN+rVV10 single point with density of states (12 atoms, 64 k-points, 512-point k-mesh for the density of states, spin-polarised): 36 s on 16 vCPUs (AMD EPYC).", "r²SCAN+rVV10+SOC single point with density of states (12 atoms, 64 k-points, 512-point k-mesh for the density of states): 1.7 min on 16 vCPUs (AMD EPYC).", "Together these used 7.2 vCPU-hours."]}}